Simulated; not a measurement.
{"formula": "Ni3V2O8", "space_group": "Cmce", "property": "the elastic constants, and the bulk, shear and Young's moduli", "method": {"name": "small strains, starting from the crystal as relaxed in AM05", "program": "VASP 6.6.1", "run_in": "AM05", "as_run": ["VASP strained the relaxed crystal, in AM05."], "in_general": "The cell is strained slightly along each independent direction, its atoms are relaxed, and the elastic constants are read from the stresses, in the ground state's own method and magnetic order. The moduli are Hill's means for a dense polycrystal at 0 K. They say how a perfect crystal gives at first, and nothing of when it yields or breaks. Our DFT code, VASP or ABINIT gives the forces and stresses, and our own scripts fit the constants to them. Outside our DFT code they also relax the atoms, and they correct VASP's stress for its cutoff."}, "notes": ["VASP strained the relaxed crystal, in AM05."], "values": {"bulk_modulus_in_GPa": 144, "shear_modulus_in_GPa": 66, "Young's_modulus_in_GPa": 171}, "structure": {"cell": {"a": 5.816, "b": 11.334, "c": 8.142}, "sites": [["Ni", "4a", 0, 0, 0], ["Ni", "8e", 0.25, 0.1291, 0.25], ["V", "8f", 0, 0.1251, 0.6171], ["O", "8f", 0, -0.0005, 0.245], ["O", "8f", 0, 0.2459, 0.2304], ["O", "16g", 0.2391, 0.1176, 0.4947]], "relaxed_in": "AM05", "starting_structure": "a measured one from the Crystallography Open Database"}, "notes_on_the_results": {"notes": ["Elastic constants in GPa (atoms relaxed under strains of about 1%, x along a and y in the plane of a and b, averaged over magnetic domains): C₁₁ = 225, C₁₂ = 100, C₁₃ = 98.8, C₂₂ = 242, C₂₃ = 100, C₃₃ = 232, C₄₄ = 60.9, C₅₅ = 70.7, C₆₆ = 63.2.", "A polycrystal, by Hill's mean: bulk modulus 144 GPa, shear modulus 65.5 GPa, Young's modulus 171 GPa, Poisson's ratio 0.30."]}, "run_times": {"this_calculation": ["The learned potential PET-OMat, finite-difference Hessian to precondition DFT's relaxation, 9 runs (26 atoms): 13 to 18 s each on 4 vCPUs (AMD EPYC), summing to 2.4 min.", "VASP, AM05 relaxation in a fixed cell for the elastic constants, 9 runs (26 atoms, 192 k-points, spin-polarised): from 17 min (2 steps) to 1.7 h (5 steps) on 32 vCPUs, summing to 8.0 h.", "Together these used 257 vCPU-hours."]}}